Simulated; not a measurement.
{"material": "amorphous SiO₂/largely crystalline HfO₂ with an oxide layer of 50% Gd and 50% Sm", "family": "dipole layers between amorphous silica and largely crystalline hafnia", "design": {"dopant": "Sm", "codopant": "Gd", "share": 50}, "added_cations_1e14_per_cm2": {"Gd": 3.63, "Sm": 3.63}, "method": "Learned potentials made this structure. NEP89 quenched the two films, and PET-MAD relaxed them, and then, with every mass set to 25 u, melted the middle of the stack at 5000 K, held it at 3200 K for 4.5 ps, cooled it to 1400 K in 9 ps and then to 100 K, and relaxed it. r²SCAN in VASP at 420 eV (PAW, Γ point, dipole correction) then relaxed it for up to 12 steps, towards 0.12 eV/Å. Atoms tagged 0 stayed where the potentials put them, and those tagged 2 moved as one body. A threshold shift is the vacuum step of a blank, which is the same stack with a layer of HfO₂, less this stack's. The learned potential is poor for open 4f shells, so it melted Y in place of Gd, and only the DFT relaxation tells the two apart. There Gd is trivalent, with its 4f electrons held in the core, so their levels are left out of the gap. The learned potential is poor for open 4f shells, so it melted Y in place of Sm, and only the DFT relaxation tells the two apart. There Sm is trivalent, with its 4f electrons held in the core, so their levels are left out of the gap. Our DFT code has no PAW file of Eu, Gd or Yb with 4f in the core, so VASP calculated these cells. The undoped ones are our DFT code's.", "check_against_measurements": "This method missed its check: for six elements, differences between mean shifts were 0.32 V off, where 0.25 was allowed and predicting no change gives 0.44. That supports a large change's direction, and not its size. The other quantities are unchecked. Measured with Gd alone, in other stacks: about −0.35 V from a cap of unknown dose, though +0.11 V without the gate's silicon overlayer (Caraveo-Frescas et al., Applied Physics Letters, 2012). No measured shift was compared for Sm.", "limits": "There is no silicon channel, gate metal or fixed charge, and the layer was put at the interface by hand. The potentials have no explicit long-range electrostatics. PET-MAD's energies favour large dipoles more than r²SCAN's do, so it probably exaggerates differences between layers. The slab's free faces can set its gap. The melt's height is fixed by an assumed volume for each oxide, which the added thickness mostly repeats.", "note": "This is one small glass. Its step scatters from glass to glass by 0.6 to 1.2 V, depending on the layer, so only the mean of many is a prediction. A state's shares are of its weight inside VASP's PAW spheres, and another division would give other shares.", "caution": "Some of these results are doubtful; see the notes after them.", "zero_of_the_shifts": "The blank only adds HfO₂ to HfO₂, which should shift nothing, yet its vacuum step lies 0.26 ± 0.05 V from that of the stack with no layer, for an unknown cause. So the zero of these shifts is unsure by about that much, and those from the blank were mostly more negative than the measured ones.", "threshold_shift_of_all_cells_V": {"mean": -0.564, "standard_error": 0.083, "cells": 127, "mean_from_the_stack_with_no_layer": -0.296}, "r2SCAN": {"vacuum_step_hafnia_less_silica_eV": -0.729, "slab_gap_eV": 3.809, "highest_filled_state_shares": {"O": 0.93, "Si": 0.0, "Hf": 0.06, "Sm": 0.01, "Gd": 0.0}, "lowest_empty_state_shares": {"O": 0.23, "Si": 0.01, "Hf": 0.69, "Sm": 0.01, "Gd": 0.06}, "threshold_shift_V": -0.863, "largest_force_left_eV_per_angstrom": 0.251, "dopants": {"Gd": {"effective_coordination_number": 4.81, "oxygen_bond_angstrom": 2.276, "share_of_its_oxygens_on_Si": 0.62, "share_of_its_oxygens_on_Hf": 0.44}, "Sm": {"effective_coordination_number": 5.22, "oxygen_bond_angstrom": 2.34, "share_of_its_oxygens_on_Si": 0.22, "share_of_its_oxygens_on_Hf": 0.72}}, "Si_O_Si_bridges": 41, "oxygens_on_one_Si": 14, "O_O_bonds": 0}, "structure_from_the_learned_potentials": {"cell_angstrom": [10.5, 10.5, 29.0], "elements": "O O O Si O O Si O O Si Si Si O O Si Si O Si O Si O Si Si Si O O Si O Si O O O Si Si O O Si O O Si O O Si O O O O O O O O O O Si O Si Si O O Si O O O O O O O O Si O O O O O O O Hf Hf Hf Hf Hf Hf O Hf O Hf O O O O Hf O Hf O O O Hf O O Hf O O O O O O Hf Hf O O O O Hf Hf O O O O O O O O O O Hf O O O O O Hf Hf Hf Hf O Hf O Hf O O O O O Hf O O O O Sm O Gd O O Gd Sm Sm Sm Gd Gd O O O O O", "tags": "10010000100000111011110111110010001010000100001011110011000110000111010121122221211111121222112222112211111121212121211121222121221122221212122111111111111111111111", "positions_angstrom": [[1.114, 4.131, 15.373], [1.394, 6.51, 7.384], [8.62, 4.161, 5.126], [1.328, 6.17, 10.778], [8.257, 10.079, 8.666], [5.277, 7.773, 5.598], [3.845, 8.242, 6.166], [9.301, 0.424, 6.565], [4.788, 8.526, 9.955], [4.896, 7.31, 8.877], [1.675, 0.043, 8.752], [8.517, 4.153, 8.254], [9.757, 8.275, 7.298], [2.667, 0.768, 7.715], [8.329, 9.892, 10.369], [6.304, 1.675, 11.209], [5.603, 1.852, 12.703], [6.628, 7.547, 6.452], [4.679, 5.902, 9.589], [4.102, 9.804, 10.686], [3.738, 2.607, 9.676], [7.107, 7.331, 12.01], [4.367, 3.67, 6.169], [1.348, 0.604, 17.663], [9.836, 10.01, 10.908], [9.793, 3.961, 11.837], [8.353, 4.469, 11.29], [3.989, 9.484, 12.295], [2.022, 5.938, 6.001], [6.277, 7.185, 8.019], [7.546, 8.485, 10.92], [3.202, 4.806, 6.035], [3.911, 0.792, 6.704], [8.727, 9.536, 7.216], [6.337, 2.499, 9.735], [3.847, 7.892, 7.77], [1.266, 2.504, 15.088], [3.892, 2.138, 5.746], [4.679, 3.568, 7.758], [0.535, 7.675, 8.104], [0.061, 2.708, 6.295], [7.324, 3.332, 11.833], [7.195, 4.681, 5.797], [7.486, 8.92, 6.384], [1.434, 8.998, 8.348], [0.747, 5.16, 5.284], [0.603, 6.281, 12.234], [3.81, 9.864, 5.924], [0.469, 6.997, 9.642], [7.633, 0.692, 11.134], [1.062, 1.66, 18.853], [1.785, 4.675, 10.21], [7.202, 4.192, 7.335], [10.064, 4.243, 5.946], [7.937, 5.969, 11.827], [4.23, 5.958, 11.144], [5.148, 2.332, 8.687], [7.341, 6.294, 5.736], [0.371, 0.977, 8.551], [2.878, 3.518, 10.689], [2.6, 10.334, 10.135], [2.702, 7.331, 5.412], [9.688, 4.899, 7.397], [8.979, 2.593, 8.371], [5.714, 4.137, 5.319], [2.839, 6.827, 11.209], [3.954, 4.433, 11.601], [8.328, 4.754, 9.7], [9.943, 1.676, 7.419], [5.419, 6.759, 11.971], [5.21, 1.019, 7.7], [5.095, 0.567, 10.616], [9.861, 0.891, 23.874], [8.304, 1.133, 18.404], [7.211, 7.333, 19.376], [1.112, 3.284, 21.858], [2.864, 4.702, 22.339], [1.112, 2.039, 23.445], [8.117, 7.284, 23.449], [10.402, 4.796, 13.703], [6.364, 4.703, 22.338], [1.353, 3.424, 19.67], [0.816, 1.406, 16.277], [5.448, 7.41, 20.143], [9.94, 9.944, 20.286], [6.639, 2.14, 17.516], [3.619, 1.962, 19.559], [8.123, 8.533, 21.866], [9.912, 4.088, 20.17], [1.113, 5.812, 22.058], [9.864, 9.948, 22.352], [1.115, 8.533, 21.865], [0.798, 8.644, 19.559], [2.79, 8.511, 14.889], [9.867, 8.58, 23.828], [2.863, 8.582, 23.822], [8.113, 2.037, 23.444], [2.861, 3.334, 23.814], [1.627, 7.614, 17.83], [4.778, 3.618, 19.677], [9.862, 3.333, 23.819], [4.612, 0.563, 22.055], [2.82, 10.344, 17.591], [8.599, 4.883, 14.329], [9.692, 6.167, 17.118], [7.463, 1.923, 15.717], [5.275, 5.588, 16.483], [1.16, 5.836, 16.714], [4.615, 5.816, 22.05], [2.987, 4.538, 20.229], [6.36, 3.333, 23.809], [5.253, 3.792, 17.664], [2.861, 9.95, 22.348], [8.45, 5.877, 18.597], [2.868, 6.139, 23.867], [6.036, 9.641, 20.17], [8.115, 0.56, 22.059], [1.254, 4.439, 18.062], [5.485, 0.609, 17.718], [0.252, 9.916, 17.806], [2.862, 0.893, 23.87], [3.24, 6.092, 16.569], [1.111, 0.561, 22.06], [4.61, 3.29, 21.855], [6.362, 9.951, 22.347], [6.42, 2.38, 19.807], [6.364, 6.14, 23.866], [5.138, 7.645, 15.904], [8.119, 3.284, 21.857], [8.115, 5.813, 22.055], [8.422, 2.61, 19.824], [4.267, 0.137, 19.256], [4.611, 2.039, 23.439], [4.616, 7.286, 23.445], [9.864, 6.138, 23.871], [9.864, 4.699, 22.343], [4.409, 7.936, 18.632], [1.115, 7.285, 23.45], [2.761, 2.145, 14.68], [6.366, 8.582, 23.819], [2.718, 9.666, 20.207], [4.614, 8.538, 21.863], [6.36, 0.893, 23.868], [3.331, 8.18, 16.854], [2.08, 2.471, 11.645], [0.082, 2.495, 13.931], [5.546, 4.813, 14.777], [9.816, 7.361, 19.465], [9.153, 0.119, 16.199], [7.134, 6.07, 17.039], [4.745, 8.013, 13.838], [0.335, 6.545, 14.826], [9.699, 9.144, 14.71], [6.922, 3.358, 14.05], [0.91, 8.504, 13.635], [8.544, 7.292, 15.525], [8.132, 9.311, 19.182], [0.086, 1.389, 11.936], [3.339, 1.139, 12.928], [8.187, 8.942, 17.006], [5.982, 5.236, 20.193], [8.046, 3.827, 18.367], [7.036, 7.869, 13.532], [1.369, 0.084, 12.968]]}, "structure_after_r2SCAN": {"cell_angstrom": [10.5, 10.5, 29.0], "elements": "O O O Si O O Si O O Si Si Si O O Si Si O Si O Si O Si Si Si O O Si O Si O O O Si Si O O Si O O Si O O Si O O O O O O O O O O Si O Si Si O O Si O O O O O O O O Si O O O O O O O Hf Hf Hf Hf Hf Hf O Hf O Hf O O O O Hf O Hf O O O Hf O O Hf O O O O O O Hf Hf O O O O Hf Hf O O O O O O O O O O Hf O O O O O Hf Hf Hf Hf O Hf O Hf O O O O O Hf O O O O Sm O Gd O O Gd Sm Sm Sm Gd Gd O O O O O", "tags": "10010000100000111011110111110010001010000100001011110011000110000111010121122221211111121222112222112211111121212121211121222121221122221212122111111111111111111111", "positions_angstrom": [[0.885, 4.275, 15.178], [1.394, 6.51, 7.384], [8.62, 4.161, 5.126], [1.289, 6.105, 10.71], [8.257, 10.079, 8.666], [5.277, 7.773, 5.598], [3.845, 8.242, 6.166], [9.301, 0.424, 6.565], [4.746, 8.484, 9.969], [4.896, 7.31, 8.877], [1.675, 0.043, 8.752], [8.517, 4.153, 8.254], [9.757, 8.275, 7.298], [2.667, 0.768, 7.715], [8.28, 9.892, 10.362], [6.267, 1.658, 11.154], [5.458, 1.912, 12.563], [6.628, 7.547, 6.452], [4.578, 5.862, 9.471], [4.099, 9.799, 10.669], [3.741, 2.545, 9.66], [6.946, 7.378, 11.911], [4.367, 3.67, 6.169], [0.881, 0.72, 17.462], [9.784, 9.884, 10.937], [9.66, 3.983, 11.703], [8.229, 4.57, 11.234], [3.887, 9.491, 12.255], [2.022, 5.938, 6.001], [6.277, 7.185, 8.019], [7.404, 8.55, 10.853], [3.202, 4.806, 6.035], [3.911, 0.792, 6.704], [8.727, 9.536, 7.216], [6.356, 2.487, 9.697], [3.847, 7.892, 7.77], [1.043, 2.642, 14.958], [3.892, 2.138, 5.746], [4.679, 3.568, 7.758], [0.535, 7.675, 8.104], [0.061, 2.708, 6.295], [7.142, 3.499, 11.765], [7.195, 4.681, 5.797], [7.486, 8.92, 6.384], [1.434, 8.998, 8.348], [0.747, 5.16, 5.284], [0.526, 6.189, 12.129], [3.81, 9.864, 5.924], [0.442, 6.99, 9.619], [7.697, 0.779, 11.131], [0.556, 1.755, 18.658], [1.773, 4.648, 10.074], [7.202, 4.192, 7.335], [10.064, 4.243, 5.946], [7.944, 6.112, 11.763], [4.168, 5.879, 11.032], [5.148, 2.332, 8.687], [7.341, 6.294, 5.736], [0.371, 0.977, 8.551], [2.822, 3.469, 10.607], [2.608, 10.348, 10.12], [2.702, 7.331, 5.412], [9.688, 4.899, 7.397], [8.979, 2.593, 8.371], [5.714, 4.137, 5.319], [2.79, 6.76, 11.184], [3.887, 4.373, 11.537], [8.235, 4.832, 9.644], [9.943, 1.676, 7.419], [5.387, 6.654, 11.784], [5.21, 1.019, 7.7], [5.189, 0.473, 10.528], [9.294, 1.02, 23.562], [7.776, 1.324, 18.099], [6.655, 7.421, 19.052], [0.544, 3.413, 21.546], [2.297, 4.83, 22.027], [0.544, 2.167, 23.134], [7.55, 7.412, 23.137], [10.135, 4.848, 13.58], [5.796, 4.831, 22.026], [0.802, 3.543, 19.4], [0.458, 1.576, 16.093], [4.935, 7.532, 19.888], [9.433, 10.094, 19.998], [6.084, 2.258, 17.251], [3.118, 2.068, 19.221], [7.556, 8.661, 21.554], [9.342, 4.258, 19.862], [0.546, 5.94, 21.747], [9.297, 10.076, 22.04], [0.548, 8.662, 21.554], [0.262, 8.785, 19.299], [2.402, 8.538, 14.659], [9.3, 8.708, 23.516], [2.296, 8.71, 23.51], [7.545, 2.165, 23.132], [2.294, 3.463, 23.502], [1.132, 7.76, 17.596], [4.218, 3.728, 19.377], [9.295, 3.461, 23.507], [4.045, 0.692, 21.743], [2.344, 10.448, 17.339], [8.301, 4.869, 14.149], [9.264, 6.215, 16.949], [6.877, 2.139, 15.446], [4.809, 5.778, 16.322], [0.724, 5.982, 16.521], [4.047, 5.944, 21.739], [2.431, 4.642, 19.938], [5.793, 3.462, 23.498], [4.73, 3.905, 17.354], [2.294, 10.078, 22.036], [7.967, 5.976, 18.371], [2.3, 6.268, 23.555], [5.488, 9.762, 19.915], [7.548, 0.688, 21.748], [0.75, 4.516, 17.789], [4.993, 0.678, 17.461], [-0.235, 10.048, 17.541], [2.295, 1.022, 23.558], [2.799, 6.248, 16.452], [0.543, 0.69, 21.749], [4.043, 3.418, 21.543], [5.795, 10.079, 22.035], [5.865, 2.508, 19.507], [5.797, 6.268, 23.554], [4.698, 7.813, 15.835], [7.551, 3.413, 21.546], [7.548, 5.941, 21.743], [7.862, 2.757, 19.532], [3.769, 0.229, 18.99], [4.044, 2.168, 23.128], [4.048, 7.414, 23.133], [9.296, 6.266, 23.559], [9.297, 4.828, 22.031], [3.869, 8.146, 18.447], [0.547, 7.413, 23.138], [2.56, 2.251, 14.655], [5.798, 8.71, 23.507], [2.16, 9.831, 19.922], [4.046, 8.666, 21.551], [5.793, 1.021, 23.556], [2.844, 8.348, 16.633], [1.964, 2.463, 11.526], [-0.107, 2.601, 13.773], [4.996, 5.335, 14.463], [9.278, 7.51, 19.201], [8.704, 0.364, 15.807], [6.696, 6.147, 16.782], [4.393, 7.794, 13.721], [-0.072, 6.632, 14.642], [9.299, 9.31, 14.342], [6.428, 3.671, 13.871], [0.533, 8.61, 13.26], [8.162, 7.397, 15.271], [7.591, 9.472, 18.852], [-0.13, 1.514, 11.773], [3.152, 1.127, 12.939], [7.708, 9.152, 16.632], [5.409, 5.345, 19.899], [7.47, 3.959, 18.093], [6.735, 7.922, 13.406], [1.16, 0.249, 12.896]]}, "notes_on_the_results": {"known_limit": "Where our DFT code holds a lanthanide's 4f shell in the core, it uses pslibrary's PAW files with an added f projector. That projector was set by agreement with VASP, so a repeat in VASP isn't wholly independent. "}, "run_times": ["melt and quench of 2 cells with the learned potential PET-MAD, 64 runs (164 atoms): 3,923 to 6,856 s each on 4 vCPUs (AMD EPYC).", "r²SCAN relaxation in VASP, 127 runs (164 atoms): 1,276 to 7,498 s each on 16 vCPUs (AMD EPYC, Intel Xeon).", "HSE06 single point in VASP, 4 runs (164 atoms): 1,474 to 2,266 s each on 16 vCPUs (AMD EPYC)."]}